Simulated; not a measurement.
{"series": "Capture at the levels of Bi_In in zinc-blende InP", "what_changes": "the charge", "about": "These values are gathered from the members' own records, and the series may have further members that aren't given here. A pair of members is compared in the methods that have both. The methods disagree on it if two put it in opposite orders, each by more than any stated margin, and it's otherwise too close to tell if one is within that margin. Signs are counted likewise. A percentage is null where the mean size is within the margin. Agreement between methods doesn't show that they're right.", "quantities": [{"quantity": "the level above the valence band, in eV", "methods_and_checks": ["DFT, in supercells of 120 to 224 sites, with the screened hybrid HSE06, r²SCAN with 1/ε∞ of exact exchange (DD-r²SCAN), the middle-range hybrid HISS and plain r²SCAN. Each has its own band edges and its own curves, along the line between the two charges' minima. A small v is a vacancy. HSE06's levels passed their lab check, missing 55 measured ones, mostly in Si, Ge and GaN, by 0.13 eV on average (10% of the gap), while HISS's and r²SCAN's failed it. HSE06's differences within a host missed by 0.14 eV, nearly their own mean size, its only three in oxides were about 0.4 eV too shallow, and no gate oxide or silicon nitride was checked."], "members": [{"member": "(+2/+1)", "DD-r²SCAN": 0.25, "r²SCAN": 0.02}, {"member": "(+1/0)", "HSE06": 0.75, "DD-r²SCAN": 0.77, "HISS": 0.95, "r²SCAN": 0.51}]}, {"quantity": "the mean of the two charges' relaxation energies, in eV", "methods_and_checks": ["DFT, in supercells of 120 to 224 sites, with the screened hybrid HSE06, r²SCAN with 1/ε∞ of exact exchange (DD-r²SCAN), the middle-range hybrid HISS and plain r²SCAN. Each has its own band edges and its own curves, along the line between the two charges' minima. A small v is a vacancy. These missed their lab check: 20 in HSE06, mostly in GaN, were too large by 0.17 eV on average (53% of their mean), as an offset and not a factor, though changes within a host were good to 28%."], "members": [{"member": "(+2/+1)", "HSE06": 0.2, "DD-r²SCAN": 0.2, "HISS": 0.23, "r²SCAN": 0.17}, {"member": "(+1/0)", "HSE06": 0.15, "DD-r²SCAN": 0.15, "HISS": 0.17, "r²SCAN": 0.14}], "agreement": {"margin": 0.03, "all methods": {"on_each_member's_sign": {"disagree": 0}, "on_each_pair's_order": {"agree": 0, "disagree": 0}}, "DD-r²SCAN against HSE06": {"on_each_member's_sign": {"disagree": 0}, "on_each_pair's_order": {"disagree": 0}, "mean_difference": 0.0, "mean_absolute_difference_as_percent_of_the_mean_size": 0.0, "mean_absolute_difference_in_changes_between_members_as_percent_of_their_mean_size": 0.0}, "HISS against HSE06": {"on_each_member's_sign": {"disagree": 0}, "on_each_pair's_order": {"disagree": 0}, "mean_difference": 0.025, "mean_absolute_difference_as_percent_of_the_mean_size": 14.3, "mean_absolute_difference_in_changes_between_members_as_percent_of_their_mean_size": 20.0}, "r²SCAN against HSE06": {"on_each_member's_sign": {"disagree": 0}, "on_each_pair's_order": {"agree": 0, "disagree": 0}, "mean_difference": -0.02, "mean_absolute_difference_as_percent_of_the_mean_size": 11.4, "mean_absolute_difference_in_changes_between_members_as_percent_of_their_mean_size": 40.0}}}, {"quantity": "the classical barrier to capturing an electron, in eV, where the level is in the gap and the curves give one under 2.5", "methods_and_checks": ["DFT, in supercells of 120 to 224 sites, with the screened hybrid HSE06, r²SCAN with 1/ε∞ of exact exchange (DD-r²SCAN), the middle-range hybrid HISS and plain r²SCAN. Each has its own band edges and its own curves, along the line between the two charges' minima. A small v is a vacancy. These missed their lab check: half of 16 in HSE06 were 0.12 to 2.3 eV where the measured activation energy is under 0.09, so a high one doesn't show that the real capture is slow."], "members": [{"member": "(+2/+1)", "note": "HSE06's, DD-r²SCAN's, HISS's and r²SCAN's rest on an extended curve."}, {"member": "(+1/0)"}]}, {"quantity": "the classical barrier to capturing a hole, in eV, where the level is in the gap and the curves give one under 2.5", "methods_and_checks": ["DFT, in supercells of 120 to 224 sites, with the screened hybrid HSE06, r²SCAN with 1/ε∞ of exact exchange (DD-r²SCAN), the middle-range hybrid HISS and plain r²SCAN. Each has its own band edges and its own curves, along the line between the two charges' minima. A small v is a vacancy. These missed their lab check: half of 16 in HSE06 were 0.12 to 2.3 eV where the measured activation energy is under 0.09, so a high one doesn't show that the real capture is slow."], "members": [{"member": "(+2/+1)", "HSE06": 0.02, "DD-r²SCAN": 0.01, "HISS": 0.08, "r²SCAN": 0.03}, {"member": "(+1/0)"}]}]}